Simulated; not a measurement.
{"formula": "Cu2HgO4", "space_group": "I4_1/a", "property": "thermal expansion", "method": {"name": "the quasi-harmonic approximation to first order (Grüneisen's relation), by finite displacements in r²SCAN", "program": "The DFT code for the forces and stresses, with our own scripts for the phonons and their sums", "known_error": "In our test of r²SCAN on 31 insulators without moments, mostly simple and all bonded in three dimensions, the mean coefficient near 300 K was typically 9% from the measured one, and nine in ten were within 20%, while the seven whose axes were compared, all uniaxial, were typically 1 × 10⁻⁶/K off along an axis and 4 at worst, which a crystal that expands more may exceed."}, "notes": ["The phonons are frozen waves at 3 special wavevectors, in supercells of up to 56 atoms, with the crystal pulled and pushed by up to 0.8%.", "The modes and the stiffness are kept as at 0 K, so above 300 K a real crystal's coefficient usually rises further than these do.", "The full quasi-harmonic approximation, which lets the crystal soften as it swells and here, as a simplification, takes each frequency as a straight line in the strain, tends to overshoot in insulators.", "The listed modes are at the volume of 0 K, and their Grüneisen parameters are for pressure from all sides. A single mode's is less sure than a group's, above all at a low frequency.", "Left out are defects, melting and other changes of phase, and any anharmonicity beyond the modes' shift with strain.", "A mean coefficient is over the directions, and at one temperature unless a range is named. The bulk moduli are Reuss's bound. Those at 0 and 300 K are the static lattice's at those temperatures' volumes, so they have only the softening that comes from swelling. The modes are grouped by frequency, and their Grüneisen parameters are weighted by heat capacity. Those, the thermal pressures and any compliances are at the volume of 0 K with zero-point motion, and the mean coefficient is the thermal pressure over three times the modulus there.", "Wavevectors q are in the reciprocal axes of the conventional cell.", "The values leave out spin–orbit coupling."], "caution": "The crystal's structure or ground state is in some doubt; see the notes after the results.", "values": {"mean_linear_expansion_at_300_K_1e-6_per_K": 9.3, "expansion_by_axis_at_300_K_1e-6_per_K": {"a": 12.7, "b": 12.7, "c": 2.4}, "thermal_pressure_by_axis_at_300_K_MPa_per_K": {"a": 3.7, "b": 3.7, "c": 3.6}, "compliances_at_0_K_per_TPa": {"S11 + S12": 5.81, "S13": -2.42, "S33": 5.6}, "mean_linear_expansion_by_temperature_1e-6_per_K": {"100 K": 5.3, "200 K": 7.9, "300 K": 9.3, "400 K": 10.0, "500 K": 10.4, "700 K": 10.8, "1000 K": 11.0, "1300 K": 11.1}, "mean_linear_expansion_from_300_to_1000_K_1e-6_per_K": 10.5, "fully_quasi_harmonic_expansion_at_300_K_1e-6_per_K": 9.7, "mean_gruneisen_parameter_at_300_K": 1.28, "mean_frequency_by_third_of_the_modes_cm-1": {"lowest": 117, "middle": 313, "highest": 593}, "gruneisen_parameter_by_third_of_the_modes": {"lowest": 1.8, "middle": 0.9, "highest": 0.9}, "part_of_mean_expansion_by_third_of_the_modes_1e-6_per_K": {"lowest": 5.5, "middle": 2.3, "highest": 1.5}, "thermal_pressure_at_300_K_MPa_per_K": 3.7, "zero_point_swelling_percent_of_volume": 0.68, "volume_at_300_K_Å3_per_atom": 11.22, "density_at_300_K_g_per_cm3": 8.28, "static_bulk_modulus_GPa": 137, "bulk_modulus_at_0_K_GPa": 133, "bulk_modulus_at_300_K_GPa": 129, "heat_capacity_at_constant_pressure_at_300_K_J_per_K_mol_atoms": 19.6, "specific_heat_at_300_K_J_per_g_K": 0.35, "calculated_wavevectors": [{"at": "q = (0, 0, 1/2)", "percent_of_zone": 25.0, "modes_as_cm-1_and_gruneisen_parameter": [[41, 0.1], [41, 0.1], [81, 2.2], [85, 2.7], [85, 2.7], [92, 2.5], [126, 2.5], [126, 2.5], [127, 1.6], [139, 1.5], [147, 1.7], [147, 1.7], [151, 1.7], [195, 0.97], [200, 1.01], [240, 1.26], [243, 0.56], [243, 0.56], [278, 1.11], [289, 0.99], [289, 0.99], [325, 1.03], [333, 0.85], [333, 0.85], [351, 0.48], [364, 0.73], [461, 1.07], [461, 1.07], [478, 1.13], [504, 1.09], [537, 1.02], [541, 0.89], [541, 0.89], [547, 0.87], [607, 0.93], [610, 0.84], [610, 0.84], [652, 0.8], [664, 0.81], [664, 0.81], [672, 0.84], [677, 0.87]]}, {"at": "q = (1/2, 0, 0)", "percent_of_zone": 50.0, "modes_as_cm-1_and_gruneisen_parameter": [[50, 2.9], [57, 1.4], [72, 1.0], [76, 2.0], [81, 2.4], [99, 2.4], [104, 3.0], [130, 2.5], [139, 1.8], [145, 1.5], [150, 1.8], [164, 1.1], [184, 1.72], [196, 1.03], [199, 0.47], [215, 1.19], [245, 0.56], [246, 1.26], [271, 1.25], [280, 0.76], [302, 1.02], [324, 0.75], [333, 0.8], [343, 0.46], [345, 0.98], [355, 0.74], [456, 1.09], [467, 1.1], [475, 1.05], [491, 1.08], [529, 1.0], [533, 0.88], [563, 0.89], [568, 0.94], [595, 0.92], [613, 0.85], [620, 0.84], [649, 0.82], [651, 0.84], [657, 0.83], [676, 0.81], [679, 0.81]]}, {"at": "q = (1/2, 1/2, 1/2)", "percent_of_zone": 25.0, "modes_as_cm-1_and_gruneisen_parameter": [[68, 1.7], [68, 1.7], [75, 1.9], [75, 1.9], [84, 1.8], [84, 1.8], [122, 1.5], [122, 1.5], [146, 2.6], [146, 2.6], [164, 1.7], [164, 1.7], [180, 0.95], [180, 0.95], [219, 0.86], [219, 0.86], [230, 0.97], [230, 0.97], [284, 1.32], [284, 1.32], [321, 0.6], [321, 0.6], [336, 0.81], [336, 0.81], [344, 0.75], [344, 0.75], [456, 1.06], [456, 1.06], [479, 1.04], [479, 1.04], [541, 0.99], [541, 0.99], [568, 0.92], [568, 0.92], [597, 0.87], [597, 0.87], [640, 0.84], [640, 0.84], [652, 0.83], [652, 0.83], [675, 0.81], [675, 0.81]]}]}, "structure": {"origin_choice": 2, "cell": {"a": 5.762, "c": 9.348}, "sites": [["Cu", "8c", 0, 0, 0], ["Hg", "4b", 0, 0.25, 0.625], ["O", "16f", 0.1367, 0.0211, 0.824]], "relaxed_in": "r²SCAN", "starting_structure": "a calculated one, made by putting other elements into a structure from the Materials Project or the Crystallography Open Database and relaxing it with the learned potential PET-OMat"}, "ground_state": {"method": "r²SCAN", "program": "dft", "energy_above_hull_meV_per_atom": 0, "magnetic_order": "none"}, "notes_on_the_results": {"notes": ["As a check, a set that samples the zone more coarsely (one special wavevector, in a supercell of 28 atoms) gives a mean coefficient of 9.5 × 10⁻⁶/K and a mean Grüneisen parameter of 1.31, both at 300 K. Along an axis the two sets' coefficients differ by up to 0.5 × 10⁻⁶/K. Both sets were chosen by the learned potentials PET-OMAD and PET-MAD, which give 16.3 and 9.9 × 10⁻⁶/K for the mean coefficient at 300 K, on structures that the potentials relaxed and DFT didn't.", "In the coarser set of wavevectors, the Grüneisen parameters of the groups of modes differ by up to 0.06, and their mean frequencies by up to 1%.", "No mode at these wavevectors has a negative Grüneisen parameter.", "In DFT the crystal has no imaginary mode at the wavevectors that were calculated for these numbers, near the volume that zero-point motion gives it. It is stable throughout the zone in the learned potentials PET-OMAD, PET-MAD and PET-OMat, on structures that the potentials relaxed and DFT didn't.", "A separate calculation of its harmonic spectrum, by frozen waves, found no imaginary mode at its own wavevectors.", "The remaining notes are on the crystal's structure and ground state.", "Learned potentials relaxed some other structures of this formula and put them higher, and DFT didn't calculate them, so one may still be lower.", "In r²SCAN, a gap as narrow as this crystal's is often half the real one, or less."]}, "run_times": {"this_property": ["The learned potential PET-OMAD, relaxation, and quasi-harmonic phonons in supercells (14-atom unit cell): 77 s on 4 vCPUs (Intel Xeon).", "The learned potential PET-MAD, relaxation, and quasi-harmonic phonons in supercells (14-atom unit cell): 1.8 min on 4 vCPUs (Intel Xeon).", "The learned potential PET-OMat, relaxation, and quasi-harmonic phonons in supercells (14-atom unit cell): 79 s on 4 vCPUs (Intel Xeon).", "r²SCAN single point, 16 runs (14 atoms, 300 k-points): 10 to 17 s each on 4 vCPUs (AMD EPYC), summing to 3.2 min.", "r²SCAN single point, 188 runs: from 28 s (28 atoms, 168 k-points) to 3.4 min (56 atoms, 96 k-points) on 16 vCPUs, summing to 3.9 h.", "Together these used 63 vCPU-hours."]}}